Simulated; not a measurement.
{"formula": "KScSn2Cl8", "space_group": "P-1", "property": "Mössbauer parameters", "of": {"nucleus": "119Sn"}, "method": {"name": "r²SCAN+rVV10", "program": "dft", "known_error": "In our tests its isomer shifts missed 27 measured ones by 0.12 mm/s on average, and its splittings were typically a quarter off, and too large for tin(II)."}, "notes": ["The parameters are for atoms at rest. Velocities are for the γ ray of 23.87 keV. The splitting has the sign of eQVzz, for the excited level's tabulated quadrupole moment Q of −132 mb (Stone, IAEA, INDC(NDS)-0833, 2021).", "The isomer shift is against CaSnO₃ or SnO₂, from the density at the nucleus by a straight line that is fitted to the measured shifts of 27 sites. How well it ranks similar crystals hasn't been tested.", "Spin–orbit coupling is left out, which can move the gradients at and beside Sn. In our tests it moved some heavy elements' by next to nothing, and Bi's in Bi₂Se₃ by over half.", "The remaining notes are on the crystal's structure and ground state.", "The gap of a halide in r²SCAN+rVV10 is typically 25 to 35% too narrow, by our tests."], "caution": "The crystal's structure or ground state is in some doubt; see the notes after the results.", "values": {"sites": {"Sn": {"isomer_shift_mm_per_s": 3.98, "quadrupole_splitting_mm_per_s": 1.21, "Vzz_1e21_V_per_m2": -14.3, "asymmetry": 0.33, "Vzz_axis": "at 19° to its shortest bond (to Cl)"}}}, "structure": {"cell": {"a": 6.003, "b": 6.923, "c": 8.051, "alpha": 92.63, "beta": 104.48, "gamma": 93.48}, "sites": [["K", "1a", 0, 0, 0], ["Sc", "1b", 0, 0, 0.5], ["Sn", "2i", 0.5309, 0.5751, 0.2669], ["Cl", "2i", 0.211, 0.2156, 0.3495], ["Cl", "2i", 0.1562, 0.7144, 0.3846], ["Cl", "2i", 0.3408, 0.0552, 0.7645], ["Cl", "2i", 0.2497, 0.6004, -0.0265]], "relaxed_in": "r²SCAN+rVV10", "starting_structure": "a calculated one from the Alexandria database"}, "ground_state": {"method": "r²SCAN+rVV10", "program": "dft", "energy_above_hull_meV_per_atom": 32, "magnetic_order": "none"}, "notes_on_the_results": {"notes": ["By Löwdin's projections, Sn's valence shell holds 1.91 s and 1.34 p electrons, of which the p orbital along the axis of Vzz holds 0.53 electrons, and the two across it 0.41 each on average. These counts move charge from anions to cations, so they compare only between sites with like neighbours, and to about 0.03 electron. In our tests an imbalance of under 0.2 electron followed the gradient poorly. In a few test crystals an s electron was worth about +3.6 mm/s of shift, and a p electron −0.4.", "The remaining notes are on the crystal's structure and ground state.", "The crystal's relaxation moved far from the starting structure."]}, "run_times": {"this_property": ["r²SCAN+rVV10 single point with electric field gradients (12 atoms, 120 k-points): 12 s on 16 vCPUs (Intel Xeon).", "r²SCAN+rVV10 single point (12 atoms, 120 k-points): 10 s on 16 vCPUs (Intel Xeon).", "Together these used 5.9 vCPU-minutes."]}}